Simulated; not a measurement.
{"formula": "In0.933B0.067N", "space_group": "P6_3mc", "property": "random alloy", "of": {"alloy": "In1-xBxN", "x": 0.067}, "method": {"name": "r²SCAN on a special quasirandom cell of 120 atoms, at 0 K and without the entropy of mixing; the gap is HSE06's without spin–orbit coupling, self-consistent on one k-point, plus what a dense mesh adds in the end members, and with degenerate band edges averaged", "program": "The DFT code, and icet 4.0 for the arrangement", "known_error": "In our tests on 14 alloys of tetrahedral semiconductors, the gap (with spin–orbit coupling, where that was calculated) was on average 0.2 eV narrower than the measured one (mostly at low temperature)."}, "notes": ["In our tests two codes' mixing energies differed by up to 1.3 meV per atom, which here would be 0.04 eV in the interaction parameter.", "The cell holds only 4 B atoms, so it is a rough stand-in for a random alloy.", "The distances are means over each shared site's 4 nearest atoms.", "Our list of phases has no other structure of this formula, so none was compared.", "Coordinates of k are in the reciprocal axes of the conventional cell."], "caution": "Some of these results are doubtful; see the notes after them.", "values": {"band_gap_eV": 0.27, "band_gap_with_spin_orbit_eV": null, "gap_type": null, "bowing_at_this_x_eV": null, "end_members_gaps_in_this_structure_eV": {"InN": 0.67, "BN": 6.53}, "mixing_energy_meV_per_atom": 85.8, "interaction_parameter_eV_per_shared_site": 2.756, "formation_energy_eV_per_atom": -0.094, "density_g_per_cm3": 6.81, "volume_Å3_per_atom": 14.86, "volume_above_vegards_law_percent": 0.9, "mean_nearest_neighbour_distances_Å": {"In–N": 2.16, "B–N": 1.8}}, "structure": {"cell": {"a": 3.494, "c": 5.627}, "sites": [[{"In": 0.933, "B": 0.067}, "2b", "1/3", "2/3", 0], ["N", "2b", "1/3", "2/3", 0.377]], "relaxed_in": "r²SCAN", "starting_structure": "one between the relaxed InN and BN, both begun in the structure of InN, which is a measured one from the Crystallography Open Database"}, "ground_state": {"method": "r²SCAN", "program": "dft", "energy_above_hull_meV_per_atom": 91}, "notes_on_the_results": {"notes": ["The valence top has only 6% of its weight near k = (0.12, 0, 0), unlike an end member's, so the gap counts as neither direct nor indirect. It may be narrower in a larger cell.", "The gap with spin–orbit coupling has no value, since an end member's gap in r²SCAN is too narrow for the coupling's change to be told. Taken as it stands, the coupling's change of 0.00 eV would give 0.27 eV.", "The bowing has no value, since a band edge is unlike the end members'. Taken as they stand, the gaps would give 19.04 eV.", "That figure is of the gap from near k = (0.12, 0, 0) to Γ, which is 0.81 eV in InN and 10.48 in BN.", "Among measured and predicted phases the hull is of InN (P6_3mc) and BN (P6_3/mmc), and lies 5 meV per atom below the end members in this structure, from which the mixing energy is taken.", "The structure is the supercell's average, in InN's symmetry, and the atoms lie up to 0.67 Å from its sites. A learned potential took the relaxation's first steps, and DFT finished it.", "The formation energy is relative to tetragonal In, α-rhombohedral B and N₂ molecules."]}, "run_times": {"this_property": ["r²SCAN single point, 7 runs (4 atoms): from 3 s (600 k-points, light settings) to 9 s (240 k-points) on 4 vCPUs (AMD EPYC), summing to 34 s.", "r²SCAN relaxation, 2 runs (4 atoms): 5 s (486 k-points, 6 steps) and 7 s (847 k-points, 5 steps) on 4 vCPUs (AMD EPYC).", "r²SCAN relaxation, 2 runs: 8 s (4 atoms, 4,332 k-points, 3 steps) and 2.5 min (120 atoms, 2×2×2 k-mesh, 6 steps) on 16 vCPUs (AMD EPYC).", "r²SCAN single point with band energies, 7 runs (4 atoms): from 3 s (847 k-points, bands at 3 k-points) to 6 s (486 k-points, bands at 189 k-points) on 4 vCPUs (AMD EPYC), summing to 31 s.", "r²SCAN single point with band energies (120 atoms, 1 k-point, bands at 4 k-points): 40 s on 16 vCPUs (AMD EPYC).", "The learned potential PET-MAD, first guess at the structure, which DFT may not use (4 atoms): 13 s on 4 vCPUs (AMD EPYC).", "The learned potential PET-MAD, relaxations of the shaken end members, with the choice of their supercell (120 atoms): 55 s on 4 vCPUs (AMD EPYC).", "HSE06 single point with band energies, 4 runs (4 atoms, bands at 3 k-points): from 7 s to 13 s (both of those: 320 k-points) on 16 vCPUs (AMD EPYC), summing to 37 s.", "icet and the learned potential PET-MAD, search for a special quasirandom structure, and its relaxation to start DFT from (120 atoms): 93 s on 4 vCPUs (AMD EPYC).", "r²SCAN+SOC single point with band energies, 2 runs (4 atoms, 30 k-points, bands at 3 k-points): 4 to 7 s each on 4 vCPUs (AMD EPYC).", "HSE06 single point with unfolded bands (120 atoms, 1 k-point, bands at 2 k-points): 37 min on 16 vCPUs (AMD EPYC).", "Together these used 11 vCPU-hours.", "Its runs, timed or not, include those on its pure end members."]}}